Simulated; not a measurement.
{"material": "amorphous SiO₂/largely crystalline HfO₂ with an oxide layer of 75% Sr and 25% Ca", "family": "dipole layers between amorphous silica and largely crystalline hafnia", "design": {"dopant": "Sr", "codopant": "Ca", "share": 25}, "added_cations_1e14_per_cm2": {"Ca": 1.81, "Sr": 5.44}, "method": "Learned potentials made this structure. NEP89 quenched the two films, and PET-MAD relaxed them, and then, with every mass set to 25 u, melted the middle of the stack at 5000 K, held it at 3200 K for 4.5 ps, cooled it to 1400 K in 9 ps and then to 100 K, and relaxed it. r²SCAN at 500 eV (PAW, Γ point, dipole correction) then relaxed it for up to 12 steps, towards 0.12 eV/Å. Atoms tagged 0 stayed where the potentials put them, and those tagged 2 moved as one body. The undoped stacks' and crystalline oxides' values were calculated beforehand in the DFT code, with the same PAW files. A threshold shift is the vacuum step of a blank, which is the same stack with a layer of HfO₂, less this stack's.", "check_against_measurements": "This method missed its check: for six elements, differences between mean shifts were 0.32 V off, where 0.25 was allowed and predicting no change gives 0.44. That supports a large change's direction, and not its size. The other quantities are unchecked. No measured shift was compared for Ca. Measured with Sr alone, in other stacks: the most negative of five caps of unknown dose (Kirsch et al., Applied Physics Letters, 2008), whose shifts were 0.25 to 0.6 V in size (Sivasubramani et al., VLSI Symposium 2007).", "limits": "There is no silicon channel, gate metal or fixed charge, and the layer was put at the interface by hand. The potentials have no explicit long-range electrostatics. PET-MAD's energies favour large dipoles more than r²SCAN's do, so it probably exaggerates differences between layers. The slab's free faces can set its gap. The melt's height is fixed by an assumed volume for each oxide, which the added thickness mostly repeats.", "note": "This is one small glass. Its step scatters from glass to glass by 0.6 to 1.2 V, depending on the layer, so only the mean of many is a prediction. A state's shares are as the DFT code divides it among the atoms, and another division would give other shares.", "zero_of_the_shifts": "The blank only adds HfO₂ to HfO₂, which should shift nothing, yet its vacuum step lies 0.26 ± 0.05 V from that of the stack with no layer, for an unknown cause. So the zero of these shifts is unsure by about that much, and those from the blank were mostly more negative than the measured ones.", "threshold_shift_of_all_cells_V": {"mean": -1.085, "standard_error": 0.088, "cells": 127, "mean_from_the_stack_with_no_layer": -0.816}, "r2SCAN": {"vacuum_step_hafnia_less_silica_eV": -0.296, "slab_gap_eV": 3.681, "highest_filled_state_shares": {"Si": 0.0, "O": 0.93, "Hf": 0.02, "Ca": 0.01, "Sr": 0.03}, "lowest_empty_state_shares": {"Si": 0.34, "O": 0.62, "Hf": 0.01, "Ca": 0.0, "Sr": 0.04}, "threshold_shift_V": -1.499, "largest_force_left_eV_per_angstrom": 0.348, "dopants": {"Ca": {"effective_coordination_number": 5.94, "oxygen_bond_angstrom": 2.459, "share_of_its_oxygens_on_Si": 0.23, "share_of_its_oxygens_on_Hf": 0.77}, "Sr": {"effective_coordination_number": 5.87, "oxygen_bond_angstrom": 2.554, "share_of_its_oxygens_on_Si": 0.55, "share_of_its_oxygens_on_Hf": 0.59}}, "Si_O_Si_bridges": 42, "oxygens_on_one_Si": 11, "O_O_bonds": 0}, "structure_from_the_learned_potentials": {"cell_angstrom": [10.5, 10.5, 29.0], "elements": "Si O O Si O O Si O O O O O O O O O O O Si Si O Si O O O O Si Si O O Si O O Si Si O Si O Si Si O O O O Si Si O O O O O O O Si Si O O O Si Si Si O O Si O O O Si O O O Si O O O O Hf O O O O Hf O O O O Hf O O O O O O Hf O Hf O O Hf O O O O Hf Hf Hf Hf Hf O Hf Hf Hf Hf O Hf Hf Hf O Hf O O O O Hf O Hf O O O O O O O O O O Hf O O Hf O Hf O O O Ca O O Sr Sr Sr Ca Sr O O O O O Sr Sr", "tags": "0010011010001101100100001001101110110010011110000110110111001001011101011112112111121122221212222122122211212111212211221112211122121222112221121111111111111111", "positions_angstrom": [[9.808, 4.388, 6.076], [6.827, 3.411, 7.87], [1.117, 9.892, 10.199], [0.954, 9.727, 6.523], [6.502, 7.398, 5.527], [4.926, 6.697, 9.862], [2.958, 4.561, 9.347], [2.878, 5.903, 8.432], [8.154, 7.364, 9.885], [0.759, 0.532, 5.538], [5.803, 4.938, 6.079], [9.678, 7.114, 7.531], [8.79, 6.294, 12.25], [5.167, 1.403, 11.293], [9.866, 4.404, 7.691], [3.015, 8.382, 9.19], [1.904, 1.207, 13.948], [4.779, 7.23, 7.364], [6.358, 0.833, 6.511], [10.084, 10.017, 10.685], [8.28, 4.0, 5.682], [10.03, 7.358, 5.968], [0.396, 3.266, 5.583], [7.738, 0.859, 7.41], [6.505, 4.232, 10.348], [0.888, 8.255, 5.842], [6.811, 3.658, 6.273], [9.347, 6.966, 10.926], [3.418, 9.889, 11.369], [4.859, 0.7, 7.227], [10.365, 4.324, 9.275], [1.953, 7.749, 11.684], [5.833, 1.634, 13.939], [3.263, 0.778, 7.662], [5.834, 3.885, 9.022], [3.3, 4.689, 10.947], [3.914, 7.117, 8.708], [10.159, 9.804, 7.545], [5.158, 8.814, 15.916], [6.037, 6.415, 6.723], [4.265, 3.652, 8.689], [0.083, 2.932, 12.586], [9.563, 3.17, 10.203], [1.46, 3.918, 9.264], [3.761, 4.404, 12.484], [0.844, 1.93, 6.388], [7.196, 6.24, 7.881], [6.655, 10.052, 5.53], [10.175, 5.834, 5.401], [2.446, 1.851, 11.454], [7.736, 2.363, 12.121], [2.39, 1.992, 6.951], [10.219, 5.79, 10.087], [3.649, 0.919, 10.85], [7.415, 8.677, 5.925], [9.793, 8.523, 11.255], [9.852, 0.748, 11.745], [3.399, 0.971, 9.258], [9.21, 0.554, 8.057], [8.287, 7.394, 8.299], [1.638, 2.289, 12.81], [6.299, 2.237, 5.667], [8.869, 8.301, 5.28], [2.349, 8.83, 10.599], [10.222, 1.77, 7.588], [3.947, 9.788, 15.428], [6.591, 9.57, 16.099], [6.05, 2.217, 12.46], [7.6, 8.695, 7.567], [9.017, 0.099, 9.584], [2.43, 9.941, 7.191], [9.336, 2.318, 11.613], [4.543, 5.754, 17.883], [8.137, 0.309, 18.036], [6.248, 5.518, 20.016], [6.31, 9.07, 23.709], [6.301, 4.301, 18.265], [2.806, 7.987, 19.558], [2.812, 9.072, 23.71], [10.047, 5.49, 15.736], [9.839, 8.088, 19.924], [6.464, 9.526, 18.312], [6.4, 2.834, 19.872], [4.557, 6.667, 21.706], [8.151, 8.235, 17.963], [2.798, 6.85, 15.813], [4.555, 2.669, 23.282], [9.808, 6.631, 23.667], [1.059, 9.392, 21.897], [2.809, 3.818, 23.72], [1.205, 5.678, 17.981], [6.306, 1.376, 23.653], [9.765, 2.756, 19.668], [2.809, 0.007, 22.177], [1.051, 1.421, 21.697], [6.311, 0.007, 22.18], [4.555, 1.416, 21.697], [2.852, 5.424, 20.015], [9.81, 0.011, 22.183], [9.81, 9.074, 23.715], [9.819, 5.594, 20.029], [4.56, 9.39, 21.891], [8.059, 1.42, 21.701], [4.56, 7.923, 23.287], [0.91, 1.563, 19.544], [8.075, 1.762, 19.543], [1.056, 2.669, 23.287], [2.848, 4.404, 18.061], [6.304, 3.818, 23.71], [1.038, 6.895, 19.609], [8.092, 6.854, 19.608], [0.876, 6.894, 16.222], [8.062, 7.923, 23.288], [6.26, 8.042, 19.717], [6.307, 5.258, 22.186], [2.808, 5.258, 22.193], [4.523, 6.93, 19.549], [7.781, 2.942, 17.767], [1.06, 7.925, 23.292], [9.807, 1.379, 23.658], [7.911, 5.605, 18.059], [2.854, 0.7, 19.895], [5.093, 0.601, 17.846], [9.809, 5.261, 22.194], [8.062, 6.669, 21.705], [9.739, 9.504, 18.487], [9.749, 0.24, 20.108], [6.361, 0.233, 20.046], [8.06, 4.143, 21.9], [8.063, 9.392, 21.895], [3.258, 4.025, 16.065], [2.809, 6.63, 23.663], [0.66, 8.195, 17.742], [2.805, 1.376, 23.648], [1.058, 4.145, 21.905], [6.312, 6.628, 23.658], [4.398, 5.637, 15.531], [4.878, 8.395, 17.528], [4.554, 4.14, 21.895], [8.057, 2.672, 23.287], [9.806, 3.82, 23.719], [4.763, 1.578, 19.574], [1.548, 2.972, 18.323], [1.055, 6.672, 21.709], [6.104, 4.68, 16.124], [9.826, 4.272, 17.992], [0.46, 7.848, 14.572], [4.419, 3.196, 18.456], [2.783, 9.674, 17.81], [6.242, 6.199, 11.623], [7.182, 1.42, 15.993], [3.735, 1.816, 15.173], [7.808, 6.655, 15.924], [5.469, 7.424, 15.117], [2.483, 3.668, 13.222], [4.106, 5.668, 13.415], [0.658, 0.36, 17.965], [5.209, 3.643, 12.51], [2.309, 9.057, 13.741], [0.421, 5.706, 13.309]]}, "structure_after_r2SCAN": {"cell_angstrom": [10.5, 10.5, 29.0], "elements": "Si O O Si O O Si O O O O O O O O O O O Si Si O Si O O O O Si Si O O Si O O Si Si O Si O Si Si O O O O Si Si O O O O O O O Si Si O O O Si Si Si O O Si O O O Si O O O Si O O O O Hf O O O O Hf O O O O Hf O O O O O O Hf O Hf O O Hf O O O O Hf Hf Hf Hf Hf O Hf Hf Hf Hf O Hf Hf Hf O Hf O O O O Hf O Hf O O O O O O O O O O Hf O O Hf O Hf O O O Ca O O Sr Sr Sr Ca Sr O O O O O Sr Sr", "tags": "0010011010001101100100001001101110110010011110000110110111001001011101011112112111121122221212222122122211212111212211221112211122121222112221121111111111111111", "positions_angstrom": [[9.808, 4.388, 6.076], [6.827, 3.411, 7.87], [1.16, 9.919, 10.161], [0.954, 9.727, 6.523], [6.502, 7.398, 5.527], [4.92, 6.788, 9.875], [2.973, 4.549, 9.31], [2.878, 5.903, 8.432], [8.17, 7.341, 9.883], [0.759, 0.532, 5.538], [5.803, 4.938, 6.079], [9.678, 7.114, 7.531], [8.915, 6.341, 12.284], [5.356, 1.265, 11.185], [9.866, 4.404, 7.691], [2.987, 8.388, 9.106], [2.133, 1.331, 14.013], [4.779, 7.23, 7.364], [6.358, 0.833, 6.511], [10.135, 10.021, 10.664], [8.28, 4.0, 5.682], [10.03, 7.358, 5.968], [0.396, 3.266, 5.583], [7.738, 0.859, 7.41], [6.458, 4.322, 10.369], [0.888, 8.255, 5.842], [6.811, 3.658, 6.273], [9.377, 6.97, 10.912], [3.499, 9.866, 11.279], [4.859, 0.7, 7.227], [10.406, 4.322, 9.249], [2.002, 7.769, 11.614], [6.25, 1.563, 13.831], [3.263, 0.778, 7.662], [5.839, 3.894, 9.043], [3.32, 4.702, 10.88], [3.914, 7.117, 8.708], [10.159, 9.804, 7.545], [5.83, 8.897, 15.041], [6.037, 6.415, 6.723], [4.265, 3.652, 8.689], [0.229, 2.881, 12.539], [9.661, 3.153, 10.162], [1.484, 3.904, 9.208], [3.905, 4.376, 12.371], [0.844, 1.93, 6.388], [7.196, 6.24, 7.881], [6.655, 10.052, 5.53], [10.175, 5.834, 5.401], [2.652, 1.863, 11.501], [7.885, 2.37, 11.996], [2.39, 1.992, 6.951], [10.267, 5.782, 10.087], [3.78, 0.907, 10.82], [7.415, 8.677, 5.925], [9.836, 8.522, 11.185], [9.921, 0.711, 11.761], [3.422, 0.991, 9.246], [9.21, 0.554, 8.057], [8.287, 7.394, 8.299], [1.834, 2.36, 12.851], [6.299, 2.237, 5.667], [8.869, 8.301, 5.28], [2.391, 8.85, 10.529], [10.222, 1.77, 7.588], [4.562, 9.856, 14.737], [7.27, 9.626, 15.317], [6.214, 2.134, 12.349], [7.6, 8.695, 7.567], [9.048, 0.126, 9.591], [2.43, 9.941, 7.191], [9.487, 2.307, 11.568], [5.135, 5.711, 17.311], [8.782, 0.242, 17.326], [6.93, 5.456, 19.323], [6.967, 9.008, 23.034], [6.992, 4.271, 17.493], [3.483, 7.866, 18.927], [3.469, 9.011, 23.036], [10.753, 5.297, 15.101], [10.431, 8.028, 19.302], [7.092, 9.462, 17.536], [7.033, 2.789, 19.12], [5.213, 6.606, 21.032], [8.796, 8.168, 17.264], [3.323, 7.236, 15.183], [5.212, 2.608, 22.608], [10.465, 6.569, 22.993], [1.715, 9.33, 21.223], [3.465, 3.756, 23.045], [1.846, 5.56, 17.382], [6.963, 1.315, 22.979], [10.422, 2.65, 18.896], [3.466, -0.055, 21.502], [1.708, 1.36, 21.023], [6.967, -0.054, 21.506], [5.211, 1.355, 21.022], [3.524, 5.293, 19.393], [10.467, -0.05, 21.509], [10.467, 9.013, 23.04], [10.458, 5.524, 19.349], [5.216, 9.328, 21.217], [8.716, 1.359, 21.026], [5.217, 7.862, 22.612], [1.572, 1.432, 18.853], [8.707, 1.693, 18.84], [1.713, 2.608, 22.613], [3.499, 4.322, 17.508], [6.96, 3.756, 23.036], [1.633, 6.827, 18.981], [8.722, 6.778, 18.911], [1.475, 6.772, 15.695], [8.718, 7.862, 22.613], [6.863, 8.005, 18.961], [6.964, 5.196, 21.512], [3.464, 5.197, 21.518], [5.191, 6.842, 18.983], [8.397, 2.864, 16.982], [1.716, 7.864, 22.618], [10.463, 1.317, 22.983], [8.599, 5.545, 17.343], [3.508, 0.607, 19.248], [5.566, 0.399, 17.212], [10.465, 5.199, 21.519], [8.719, 6.608, 21.031], [10.371, 9.412, 17.83], [10.384, 0.171, 19.422], [7.015, 0.182, 19.321], [8.716, 4.082, 21.226], [8.72, 9.331, 21.22], [3.818, 4.307, 15.497], [3.466, 6.569, 22.989], [1.314, 8.053, 17.228], [3.461, 1.314, 22.974], [1.715, 4.083, 21.231], [6.969, 6.566, 22.983], [4.981, 5.908, 15.15], [5.63, 8.237, 16.578], [5.211, 4.079, 21.22], [8.714, 2.61, 22.613], [10.463, 3.759, 23.045], [5.411, 1.497, 18.88], [2.295, 2.795, 17.631], [1.711, 6.61, 21.035], [6.716, 4.92, 15.451], [10.462, 4.174, 17.256], [0.56, 7.929, 14.401], [5.102, 3.016, 17.535], [3.465, 9.451, 17.155], [6.276, 6.528, 11.693], [8.254, 1.314, 15.126], [4.422, 1.828, 15.249], [8.58, 6.721, 15.063], [6.091, 7.566, 14.109], [2.532, 3.834, 13.099], [4.417, 5.696, 13.091], [1.348, 0.2, 17.291], [5.167, 3.386, 12.462], [2.459, 9.272, 13.636], [0.89, 5.772, 12.775]]}, "run_times": ["melt and quench of 2 cells with the learned potential PET-MAD, 64 runs (160 atoms): 2,532 to 5,174 s each on 4 vCPUs (AMD EPYC, Intel Xeon).", "r²SCAN relaxation, 127 runs (160 atoms): 103 to 1,049 s each on 16 vCPUs (AMD EPYC, Intel Xeon).", "HSE06 single point, 4 runs (160 atoms): 415 to 643 s each on 16 vCPUs (AMD EPYC)."]}